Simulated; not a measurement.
{"formula": "RhPd5Sn2", "space_group": "Pbam", "property": "optical response and colour of a metal", "method": {"name": "r²SCAN", "program": "dft", "known_error": "In our tests on 21 metals, its reflectance near 633 nm missed the measured one by 4 percentage points in the median, but by 19 to 28 in copper, TiN and AuAl₂, and in an earlier test by 38 in VN."}, "notes": ["The spectrum is that of independent particles, without local fields or spin–orbit coupling. The free electrons' damping isn't calculated, but taken as 0.1 eV. The transitions between bands are smeared by 0.1 eV, and their lifetimes, which would smooth peaks and dips, are left out.", "A reflectance is a flat surface's at normal incidence, and the colour is that of its mirror reflection in daylight. They and ε are means over polarisations. The film is free-standing and has that mean ε, and the sunlight is AM1.5G. The sphere is far smaller than the wavelength, and a value for a range is a mean over photon energy.", "The lowest plasmon is taken as the first energy at which ε₁ rises through zero with an ε₂ under 2, or under 5 if that zero is sharp."], "values": {"unscreened_plasma_energy_of_free_electrons_eV": 2.81, "least_unscreened_plasma_energy_over_polarisations_eV": 2.74, "polarisation_of_plasmon_and_onset": "none, as they are those of the mean ε", "lowest_plasmon_eV": null, "interband_onset_eV": null, "reflectance_percent": {"450 nm": 62, "550 nm": 64, "633 nm": 68, "650 nm": 68}, "permittivity_at_633_nm": {"ε1": -11, "ε2": 30}, "interband_ε2": {"0.5 eV": 34, "0.75 eV": 39, "1 eV": 39, "1.25 eV": 50, "1.5 eV": 53, "2 eV": 28, "3 eV": 14, "5 eV": 5.6}, "plasmonic_quality_−ε1/ε2_at_633_nm": 0.38, "colour_CIELAB": {"L*": 84, "a*": 1, "b*": 2, "C*": 2}, "sunlight_absorbed_by_an_opaque_piece_percent": 36, "daylight_through_a_10_nm_film_percent": 16, "width_of_hyperbolic_range_eV": 0.0, "absorption_of_a_small_sphere_in_water_um2_per_um3": {"400 to 700 nm": 13, "700 to 1350 nm": 2.7}, "mean_interband_ε2_from_800_to_2500_nm": 43}, "structure": {"cell": {"a": 5.669, "b": 11.343, "c": 3.948}, "sites": [["Rh", "2a", 0, 0, 0], ["Pd", "2c", 0, 0.5, 0], ["Pd", "4g", 0.0096, 0.251, 0], ["Pd", "4h", 0.2464, 0.6259, 0.5], ["Sn", "4h", 0.2409, 0.878, 0.5]], "relaxed_in": "r²SCAN", "starting_structure": "a calculated one from the Alexandria database"}, "ground_state": {"method": "r²SCAN", "program": "dft", "energy_above_hull_meV_per_atom": 43, "magnetic_order": "none"}, "notes_on_the_results": {"notes": ["The free electrons' plasma energy is 2.81 eV (2.8 along a, 2.7 along b and 2.9 along c). The mean ε₁ first rises through zero at 0.51 eV, but with an ε₂ of 39 that is too damped to count as a plasmon. The mean ε has no plasmon up to 24 eV.", "Up to 8 eV, the mean ε₂ of the transitions between bands has a local peak of 55 at 1.4 eV. It is already over 1 at 0.3 eV, the lowest energy that is looked at, so no onset is given.", "At 633 nm, depending on the polarisation, it reflects 64% along a, 66% along b and 73% along c, a contrast of 9 points.", "The absorption of a small sphere of it in water has no strong, clear peak between 0.5 and 5 eV, but rises to 80 μm² per μm³ by 5 eV. The sphere's plasmon needs ε₁ near −3.5 and a small ε₂.", "From 7.64 eV to 7.94 eV, ε₁ is negative for one polarisation and positive for another, and that is the widest of several such stretches. But to count as hyperbolic it has to be larger in size than ε₂ in both, and no such range is 0.05 eV wide. Within that stretch it comes nearest at 7.75 eV, where ε is 0.12 + 3.5i along a, 0.11 + 3.5i along b and −0.11 + 3.4i along c."]}, "run_times": {"this_property": ["r²SCAN single point with independent-particle optics (16 atoms, 240 k-points, 120-point k-mesh for the optics, 273 bands, k·p interpolation between the k-points): 3.2 min on 4 vCPUs (AMD EPYC)."]}}